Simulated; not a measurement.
{"property": "core-level binding energies and their shifts (XPS)", "surface": "bare W(110)", "species": "iPrOH (isopropanol), adsorbed whole. Its O is bonded to 1 W of the surface.", "structure_from": "r²SCAN+rVV10 in our DFT code relaxed it, after a search with a learned potential. It's the lowest structure found in which the adsorbate stays whole, and its reactions, which may lead lower, weren't searched for. In that functional it lies at -1.22 eV from the clean slab and the free adsorbate.", "series": ["Core levels after adsorption of water and the alcohols, ROH, on bare W(110), changing the group R", "Core levels after adsorption of iPrOH on the close-packed faces of bare metals, changing the metal", "Core levels after adsorption of iPrOH on the metals, nitrides and oxides that meet in selective deposition, changing the surface"], "slab": "The slab was cut from the bulk crystal, with 4 atomic layers. The lowest 2 are held at the bulk's places. Here its cell has 64 W, 3 C, O and 8 H in all, on 1.13 nm², which makes 0.88 of the added species per nm².", "definition": "A binding energy is the energy that takes one electron out of that atom's core shell, with the other electrons relaxed and the nuclei held, as in the main line of an X-ray photoelectron spectrum (XPS). It counts from the Fermi level. For a shift from a gas, the clean face's work function is added. A shift is this line less the other, so that a positive one is a higher binding energy. Its initial-state part is the change in the depth of the shell's Kohn–Sham level without a hole, and its final-state part is the rest, which is negative where the hole is better screened. Satellites, multiplets and vibrations are left out.", "method": "Plane-wave PAW DFT in VASP 6.6.1, in r²SCAN, RPBE and PBEsol, all on that one structure, with a cutoff of 450 eV, real-space projectors, Gaussian smearing of 0.15 eV, a Γ-centred 3×3 mesh, and the Coulomb kernel cut off across the vacuum. The PAW files are W_sv_GW, C, O and H. Each energy is the difference of two self-consistent total energies, with and without the hole (ΔSCF). The hole is spherical and has no spin, and the rest of the core is frozen. The runs have no spin. The electron goes to the Fermi level. Our own classical correction, for a charge and its mirror image with the calculated dipole, takes out the repulsion of the hole's periodic images. Charges are Bader's, from critic2, and count the hole's own. They're only a rough guide to a shift, since a hole makes its atom's basin swell, and the border between two atoms of one element moves easily. So a species' gain of Bader electrons overstates what the hole draws from the slab, most of all where its atom is bonded to the surface. A bond here is a distance within about 0.4 Å of the sum of two covalent radii.", "scale": "The calculation gives only differences, so each functional is made to match one measured line of each element, which no shift depends on: O 1s at 539.9 eV in H2O gas (as given by Ozaki et al., 2016); C 1s at 290.84 eV in CH4 gas (as given by Wang and Chong, 2025); W 4f7/2 at 31.4 eV from the Fermi level in tungsten (as given by the X-Ray Data Booklet).", "known_errors": "Our lab check was on faces of metals, clean and with atoms or small molecules. r²SCAN missed 19 measured shifts of the substrate's own top atoms by 0.07 eV on average, or 20% of their mean size (RPBE by 0.06 eV and PBEsol by 0.06 eV), and by 0.1 at most, and had the right sign in 15 of the 15 of 0.2 eV or more. It missed 34 binding energies by 0.20 eV on average, or 0.05% (RPBE by 0.26 eV and PBEsol by 0.27 eV), and by 0.7 at most. In a change of those from one species or surface to another it missed by 0.29 eV, or 23% of the changes' mean size. That met our own marks. It had no case like this one, with such a species on this sort of substrate, so these values' errors may be larger. On the molecules by which we chose the PAW files, r²SCAN's shifts differed on average from those of all-electron PySCF, whose whole core relaxes, by 0.03 eV for O (2%; 8 molecules; 0.05 eV in the final-state part alone), 0.05 eV for C (1%; 10 molecules; 0.03 eV in the final-state part alone) and 0.07 eV for W (1%; 4 molecules; 0.03 eV in the final-state part alone). In tests on Al, Cu or Ru, a line moved by 0.02 eV on average and 0.07 at most with the holes twice as far apart, at the same coverage (6 holes, in PBEsol); by 0.01 eV on average and 0.02 at most with a finer k-mesh (6 holes, in PBEsol); by 0.04 eV on average and 0.14 at most with a cutoff of 600 eV and exact projectors (6 holes, in r²SCAN). At the top of a tall species the holes' distance moved one by 0.11 eV. No thicker slab of a metal was tested. No shift of a surface species from a free molecule was checked against measurements, and such a one also has the error of the face's vacuum level. The lines are for this coverage, and include the field of the species in the other cells. In three PBEsol tests outside metals, a quarter of the coverage moved a line by 0.14 to 0.37 eV, or 14 to 27% of the species' change to the vacuum level. A line also depends on its structure: bonds 0.02 Å shorter moved one molecule's Hf 4f by 0.22 eV.", "substrate": {"about": "Its own lines are of a hole in a supercell of 64 atoms of the bulk crystal, at the slab's calculated lattice. The scales' crystals have lattices of their own, so even a pure metal's line can differ a little from the one that sets its scale.", "binding_energy_eV": {"W 4f7/2": {"r²SCAN": 31.39, "RPBE": 31.39, "PBEsol": 31.39}}, "clean_face's_work_function_eV": {"r²SCAN": 4.92, "RPBE": 4.68, "PBEsol": 4.92}, "work_function_with_the_species_in_r²SCAN_eV": 3.9}, "lines": [{"line": "O 1s", "atom": "O1", "which_is": "O in iPrOH, bonded to H and C, and to W of the surface", "atoms_like_it_with_itself": 1, "bond_lengths_ang": {"H": [0.97], "C": [1.47], "surface W": [2.17]}, "height_over_the_clean_face's_outermost_heavy_atom_ang": 2.3, "binding_energy_eV": {"r²SCAN": 533.48, "RPBE": 533.48, "PBEsol": 533.52}, "shifts": [{"from": "free iPrOH's O bonded to H and C", "eV": {"r²SCAN": -0.1, "RPBE": -0.3, "PBEsol": -0.12}, "initial-state_part_in_r²SCAN_eV": 3.06, "final-state_part_in_r²SCAN_eV": -3.16}], "in_r²SCAN": {"bader_charge_without_and_with_the_hole_e": [-1.24, -0.87], "species'_gain_of_bader_electrons_with_the_hole": 0.42, "correction_for_the_hole's_images_already_included_eV": -0.03}}, {"line": "C 1s", "atom": "C2", "which_is": "C in iPrOH, bonded to H, O and 2 C", "atoms_like_it_with_itself": 1, "bond_lengths_ang": {"H": [1.09], "O": [1.47], "C": [1.51, 1.51]}, "height_over_the_clean_face's_outermost_heavy_atom_ang": 3.4, "binding_energy_eV": {"r²SCAN": 286.83, "RPBE": 286.79, "PBEsol": 286.78}, "shifts": [{"from": "free iPrOH's C bonded to H, O and 2 C", "eV": {"r²SCAN": -0.51, "RPBE": -0.7, "PBEsol": -0.61}, "initial-state_part_in_r²SCAN_eV": 1.82, "final-state_part_in_r²SCAN_eV": -2.33}], "in_r²SCAN": {"bader_charge_without_and_with_the_hole_e": [0.43, -0.64], "species'_gain_of_bader_electrons_with_the_hole": 0.43, "correction_for_the_hole's_images_already_included_eV": -0.08}}, {"line": "C 1s", "atom": "C3", "which_is": "C in iPrOH, bonded to 3 H and C", "atoms_like_it_with_itself": 2, "bond_lengths_ang": {"H": [1.09, 1.09, 1.09], "C": [1.51]}, "height_over_the_clean_face's_outermost_heavy_atom_ang": 4.0, "doubt": "With a hole in every cell the work function is under 2 eV, so the species probably draws too many electrons. In one such test, putting the holes twice as far apart cut those by 30%, and the line by 0.11 eV.", "binding_energy_eV": {"r²SCAN": 285.38, "RPBE": 285.43, "PBEsol": 285.34}, "shifts": [{"from": "free iPrOH's C bonded to 3 H and C (the mean of 2 such atoms, at 290.64 eV in r²SCAN, which lie from 290.56 to 290.73)", "eV": {"r²SCAN": -0.35, "RPBE": -0.5, "PBEsol": -0.42}, "initial-state_part_in_r²SCAN_eV": 1.51, "final-state_part_in_r²SCAN_eV": -1.86}], "in_r²SCAN": {"bader_charge_without_and_with_the_hole_e": [0.03, -1.14], "species'_gain_of_bader_electrons_with_the_hole": 0.32, "correction_for_the_hole's_images_already_included_eV": -0.16}}, {"line": "W 4f7/2", "atom": "W4", "which_is": "surface W bonded to 10 W, and to O of the species", "atoms_like_it_with_itself": 1, "bond_lengths_ang": {"W": "2.75 to 3.19", "species O": [2.17]}, "height_over_the_clean_face's_outermost_heavy_atom_ang": 0.1, "binding_energy_eV": {"r²SCAN": 31.46, "RPBE": 31.45, "PBEsol": 31.47}, "shifts": [{"from": "the substrate's own line", "eV": {"r²SCAN": 0.07, "RPBE": 0.06, "PBEsol": 0.07}, "initial-state_part_in_r²SCAN_eV": 0.21, "final-state_part_in_r²SCAN_eV": -0.14}], "in_r²SCAN": {"bader_charge_without_and_with_the_hole_e": [0.24, -0.32], "correction_for_the_hole's_images_already_included_eV": 0.0}}], "agreement_of_the_functionals": {"shifts_whose_sign_they_agree_on": 3, "shifts_whose_sign_they_disagree_on": 0, "other_shifts_within_0.1_eV_of_zero_in_one_or_more": 1, "their_mean_span": "0.14 eV, or 54% of the shifts' mean size"}, "clean_face's_top_atoms'_binding_energies_in_r²SCAN_eV": ["W bonded to 10 W, 0.0 Å deep: 31.16", "W bonded to 14 W, 2.2 Å deep: 31.40"], "structure": {"about": "In Å, with z along the outward normal. The atoms with lines are numbered, and the rest of the species and the slab's nearest atoms follow.", "cell_ang": [[10.951, 0.0, 0.0], [-3.65, 10.325, 0.0], [0.0, 0.0, 22.0]], "atoms": ["O1 0.00 0.00 0.00", "C2 -0.57 -0.84 1.06", "C3 0.54 -1.64 1.70", "W4 -0.02 -0.08 -2.17", "C -1.34 0.04 2.01", "H -0.68 0.75 2.52", "H -2.11 0.60 1.47", "H -1.83 -0.57 2.77", "H -1.24 -1.50 0.51", "H 1.07 -2.24 0.95", "H 1.27 -0.98 2.19", "H 0.13 -2.32 2.45", "H 0.61 0.66 0.36", "W 0.89 -2.67 -2.31", "W -2.77 -0.08 -2.31", "W -0.92 2.53 -2.31", "W 2.74 -0.06 -2.31", "W -0.93 -1.36 -4.46", "W 0.90 1.22 -4.45", "W -1.85 -2.67 -2.30", "W -1.83 1.21 -4.45", "W 1.80 -1.35 -4.45", "W 1.82 2.53 -2.30"]}, "run_times": ["the ground state of a slab in VASP, in PBEsol and then RPBE and then r²SCAN (76 atoms): 6,381 s on 16 vCPUs (AMD EPYC).", "a core hole of a slab in VASP, in PBEsol and then RPBE and then r²SCAN, 4 runs (76 atoms): 4,522 to 6,826 s each on 16 vCPUs (AMD EPYC)."]}